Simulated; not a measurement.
{"formula": "Cs2K2OsO4", "space_group": "C2/m", "property": "refractive index and optical absorption", "method": {"name": "r²SCAN by independent particles, moved to HSE06's gap, without excitons, local fields, phonons or spin–orbit coupling", "program": "dft", "known_error": "We have no test on magnets, and in our tests on 54 other crystals with direct gaps over 1.2 eV, it missed the refractive index measured below the gap by 3% on average."}, "notes": ["Spin–orbit coupling, which is left out, may change the gap and this spectrum.", "The onsets share the error of HSE06's gap. In our one test on a magnet of a 4d or 5d metal HSE06's gap was about 2 eV wider than the measured one, and in 44 magnetic insulators of 3d metals it missed by 0.7 eV on average.", "The remaining notes are on the crystal's structure and ground state.", "The magnetic orders were compared without spin–orbit coupling, which is strong on Os, and can change which is lowest.", "r²SCAN can choose the wrong magnetic order, or give one to a crystal that really has none."], "caution": "Some of these results are doubtful; see the notes after them.", "structure": {"cell": {"a": 9.341, "b": 6.444, "c": 6.76, "beta": 102.6}, "sites": [["Cs", "4i", 0.195, 0, 0.587], ["K", "4i", 0.3689, 0, 0.1086], ["Os", "2a", 0, 0, 0], ["O", "8j", 0.0909, 0.208, 0.1833]], "relaxed_in": "r²SCAN", "starting_structure": "a calculated one, made by putting other elements into a structure from the Materials Project or the Crystallography Open Database and relaxing it with the learned potential PET-OMat"}, "values": {"refractive_index_at_long_wavelengths": 1.92, "electronic_permittivity": 3.67, "refractive_index_at_589_nm": 2.05, "refractive_index_at_589_nm_by_polarisation": {"at 19° from a": 1.85, "along b": 2.06, "at 32° from c": 2.23}, "birefringence_at_long_wavelengths": 0.215, "birefringence_at_589_nm": 0.375, "abbe_number": null, "onset_of_direct_absorption_at_1_per_μm_eV": 2.15, "onset_above_band_gap_eV": 0.14, "onset_of_direct_absorption_at_10_per_μm_eV": 3.57, "direct_absorption_at_589_nm_per_μm": 0.36, "efficiency_of_an_ideal_solar_cell_0.5_μm_thick_by_direct_absorption_percent": 11.9}, "ground_state": {"method": "r²SCAN", "program": "dft", "energy_above_hull_meV_per_atom": 26, "magnetic_order": "antiferromagnetic"}, "notes_on_the_results": {"notes": ["Every transition is moved up by 1.18 eV, which makes the least direct gap 2.01 eV, as in HSE06. That is also its band gap.", "The transition across r²SCAN's least direct gap is forbidden or nearly so: its Kane energy 2|p|²/m is under 0.01 eV. The first transition at that point whose mean Kane energy is 1 eV or more lies 2.42 eV higher.", "Some polarisation reaches 1 per μm at 2.13 eV, but from 2.42 to 2.68 eV none does, and only at 2.75 eV do they all. The first polarisation lies at 45° from c and the last at 6° from a, 52° apart. In between, the strongest absorption falls back to 0.00 per μm, at 2.48 eV.", "Up to 9 eV, the mean ε₂, smoothed by 0.1 eV, has 6 peaks, of which the lowest in energy and the most prominent are 0.31 at 2.3 eV, 1.3 at 3.7 eV, 5.8 at 5.1 eV and 3.2 at 5.9 eV.", "Light of 589 nm lies above the direct gap, so the index there is the real part of a complex one, which we haven't tested and which can change fast with the wavelength. The mean index rises by 0.0486 from 656 to 486 nm, for an Abbe number of 21.8, which doesn't count, since the crystal absorbs at or near those wavelengths.", "Sunlight (AM1.5G) offers 14.4 mA/cm² above the band gap of 2.01 eV, of which a film 500 nm thick on a mirror, with no reflection at its front, absorbs 7.6. With only the radiative loss of a perfect absorber with that gap, a film's efficiency would be 11.9%. That is as uncertain as the absorption near the edge.", "The shift exceeds the gap that it corrects, so the strength of the absorption near the edge is uncertain. Where that absorption is strong, the index is uncertain too, even at long wavelengths. In a magnet one shift for all transitions is crude, and those within an ion's own shell, which colour many such crystals, are missing. If p, d or f levels of Os form a band edge, spin–orbit coupling mixes them, which can brighten a weak or forbidden transition, though not one that parity forbids, and can shrink the spread between polarisations.", "A weaker band lies below the main absorption, and the onset at 1 per μm may be either's.", "The remaining notes are on the crystal's structure and ground state.", "Without a U, the gap in r²SCAN of a compound with moments on an open d shell can be several times too narrow."]}, "run_times": {"this_property": ["HSE06 single point with band energies (18 atoms, 30 k-points, bands at 5 k-points, spin-polarised): 64 s on 16 vCPUs (Intel Xeon).", "r²SCAN single point with independent-particle optics (18 atoms, 120 k-points, 161 bands, k·p interpolation between the k-points, spin-polarised): 83 s on 16 vCPUs (AMD EPYC).", "r²SCAN single point with independent-particle optics (18 atoms, 120 k-points, 1 k-point for the optics, 36 empty bands, spin-polarised): 18 s on 16 vCPUs (AMD EPYC).", "Together these used 44 vCPU-minutes."]}}